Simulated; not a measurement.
{"formula": "Ca3Au2Ga9", "space_group": "Immm", "property": "optical response and colour of a metal", "method": {"name": "r²SCAN", "program": "dft", "known_error": "In our tests on 21 metals, its reflectance near 633 nm missed the measured one by 4 percentage points in the median, but by 19 to 28 in copper, TiN and AuAl₂, and in an earlier test by 38 in VN."}, "notes": ["The spectrum is that of independent particles, without local fields or spin–orbit coupling. The free electrons' damping isn't calculated, but taken as 0.1 eV. The transitions between bands are smeared by 0.1 eV, and their lifetimes, which would smooth peaks and dips, are left out.", "A reflectance is a flat surface's at normal incidence, and the colour is that of its mirror reflection in daylight. They and ε are means over polarisations. The film is free-standing and has that mean ε, and the sunlight is AM1.5G. The sphere is far smaller than the wavelength, and a value for a range is a mean over photon energy.", "The lowest plasmon is taken as the first energy at which ε₁ rises through zero with an ε₂ under 2, or under 5 if that zero is sharp. The strongest peak of energy loss can lie far higher. Over 8 eV ε₁ often grazes zero, so the plasmon can be many eV wide, and another zero could have counted. Its energy hasn't been tested against measurement."], "values": {"unscreened_plasma_energy_of_free_electrons_eV": 3.9, "least_unscreened_plasma_energy_over_polarisations_eV": 3.13, "polarisation_of_plasmon_and_onset": "along a", "lowest_plasmon_eV": 13.59, "interband_onset_eV": null, "reflectance_percent": {"450 nm": 66, "550 nm": 64, "633 nm": 64, "650 nm": 64}, "permittivity_at_633_nm": {"ε1": -6.2, "ε2": 31}, "interband_ε2": {"0.5 eV": 53, "0.75 eV": 48, "1 eV": 49, "1.25 eV": 45, "1.5 eV": 36, "2 eV": 30, "3 eV": 16, "5 eV": 5.4}, "plasmonic_quality_−ε1/ε2_at_633_nm": 0.2, "colour_CIELAB": {"L*": 84, "a*": 1, "b*": -1, "C*": 1}, "sunlight_absorbed_by_an_opaque_piece_percent": 35, "daylight_through_a_10_nm_film_percent": 15, "width_of_hyperbolic_range_eV": 0.0, "absorption_of_a_small_sphere_in_water_um2_per_um3": {"400 to 700 nm": 11, "700 to 1350 nm": 3.6}, "mean_interband_ε2_from_800_to_2500_nm": 46}, "structure": {"cell": {"a": 4.326, "b": 9.719, "c": 12.741}, "sites": [["Ca", "2a", 0, 0, 0], ["Ca", "4i", 0, 0, 0.3052], ["Au", "4h", 0, 0.1964, 0.5], ["Ga", "2d", 0.5, 0, 0.5], ["Ga", "8l", 0, 0.2785, 0.1436], ["Ga", "8l", 0, 0.3699, 0.3395]], "relaxed_in": "r²SCAN", "starting_structure": "a calculated one from the Alexandria database"}, "ground_state": {"method": "r²SCAN", "program": "dft", "energy_above_hull_meV_per_atom": 43, "magnetic_order": "none"}, "notes_on_the_results": {"notes": ["The free electrons' plasma energy is 3.90 eV (4.7 along a, 3.1 along b and 3.8 along c). The plasmon is given for light polarised along a, where the crystal conducts best. That polarisation's ε₁ first rises through zero at 1.56 eV, but with an ε₂ of 25 that is too damped to count as a plasmon. The lowest zero that is sharp, or has little loss, is the plasmon at 13.59 eV.", "For light polarised along a, the ε₂ of the transitions between bands is already over 1 at 0.3 eV, the lowest energy that is looked at, so no onset is given. A clear window, in which it stays under 1 just above the plasmon, is looked for only where the plasmon lies under 5 eV.", "At 633 nm, by axis, ε is 3.8 + 26i along a, −15 + 27i along b and −7.5 + 41i along c. Depending on the polarisation, it reflects 56% along a, 70% along b and 67% along c, a contrast of 14 points.", "The absorption of a small sphere of it in water has no strong, clear peak between 0.5 and 5 eV, but rises to 97 μm² per μm³ by 5 eV. The sphere's plasmon needs ε₁ near −3.5 and a small ε₂.", "From 0.34 eV to 2.26 eV, ε₁ is negative for one polarisation and positive for another. But to count as hyperbolic it has to be larger in size than ε₂ in both, and no such range is 0.05 eV wide. Within that stretch it comes nearest at 1.61 eV, where ε is 1.1 + 25i along a, −19 + 43i along b and 17 + 38i along c."]}, "run_times": {"this_property": ["r²SCAN single point with independent-particle optics (14 atoms, 288 k-points, 144-point k-mesh for the optics, 187 bands, k·p interpolation between the k-points): 51 s on 16 vCPUs (AMD EPYC)."]}}